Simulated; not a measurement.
{"formula": "CuV2Se2S2", "space_group": "F-43m", "property": "magnetic ground state among collinear orders", "method": {"name": "r²SCAN", "program": "dft", "known_error": "On metals of V to Ni other than oxides and halides in our tests, it told rightly whether a magnet has a net moment or is an antiferromagnet in 82 of 96, made strong magnets' net moments 14% too large on average, and gave moments to 13 of 22 that have no magnetic order. Its competing phases and elements may have used any of our builds. Put on one zero, their energies agreed within 0.13 meV per atom in nine of ten, but about one magnetic run in fifty ended in another state."}, "notes": ["The moments are spins alone, and a site's is that within a sphere whose radius is about 0.4 of its atom's shortest bond.", "A label such as Cu1 counts that element's sites, in the structure's order.", "The polarisation is averaged over about 0.1 eV.", "Moments that are too large can reverse the polarisation's sign, as they do in iron.", "In our tests r²SCAN made most magnetic metals' net moments too large, a few by over half. A weak moment can be several times too large, and even a large one may not be real.", "Without a U, r²SCAN can turn an insulating sulfide or selenide with moments into a metal, as r²SCAN did GaV₄S₈ in our tests, though most such metals had no gap in HSE06 either."], "caution": "Some of these results are doubtful; see the notes after them.", "structure": {"cell": {"a": 10.09}, "sites": [["Cu", "4a", 0, 0, 0], ["Cu", "4c", 0.25, 0.25, 0.25], ["V", "16e", 0.6114, 0.6114, 0.6114], ["Se", "16e", 0.8659, 0.8659, 0.8659], ["S", "16e", 0.3782, 0.3782, 0.3782]], "relaxed_in": "r²SCAN", "starting_structure": "a calculated one, made by putting other elements into a structure from the Materials Project or the Crystallography Open Database and relaxing it with the learned potential PET-OMat"}, "values": {"magnetic_order": "ferromagnetic", "kind_of_order_is_decided_in_this_method": true, "net_moment_μB_per_formula_unit": 3.06, "magnetisation_T": 0.28, "site_moments_μB": {"Cu1": -0.12, "Cu2": -0.06, "V": 1.5, "Se": -0.1, "S": -0.1}, "spin_polarisation_at_fermi_level_percent": 86, "list_of_orders": [{"order": "parallel spins", "energy_meV_per_magnetic_atom": 0}, {"order": "spins opposed in none of the V–V pairs at 3.18 Å, half at 3.95 Å and half at 6.19 Å", "energy_meV_per_magnetic_atom": 29}, {"order": "spins opposed in none of the V–V pairs at 3.18 Å, 2/3 at 3.95 Å and 2/3 at 6.19 Å", "energy_meV_per_magnetic_atom": 38}, {"order": "spins opposed in 2/3 of the V–V pairs at 3.18 Å, 2/3 at 3.95 Å and 1/3 at 6.19 Å", "energy_meV_per_magnetic_atom": 115}]}, "ground_state": {"method": "r²SCAN", "program": "dft", "energy_above_hull_meV_per_atom": 19}, "notes_on_the_results": {"notes": ["By their coarse meshes of k-points, the list's energies can be several meV off.", "One spin's valence bands overlap the other's conduction bands, or nearly do, so the crystal isn't a half-metal. For that and for its polarisation, the Fermi level is found with no smearing, since smearing would put it beyond both of those edges.", "This is the lowest state found from seven collinear starts. The list's distances and energies, per V, are from rougher runs with fewer k-points, on the structure relaxed from parallel spins. With the two compared states relaxed and with the full k-points, the best other state lies 29 meV per V higher. The list leaves out further states, from +116 up.", "The majority spin has a gap of 0.18 eV, with the Fermi level within 0.05 eV of its upper edge."]}}